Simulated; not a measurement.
{"formula": "Rb3Ag2RhCl9", "space_group": "P-3m1", "property": "band gap", "method": {"name": "HSE06, without phonons or spin–orbit coupling", "program": "dft", "known_error": "In our tests HSE06 left no gap in two magnets that are measured to have one of about 1 eV or more."}, "notes": ["The calculation keeps the crystal's symmetry, so it could miss a gap that needs orbitals or charges to order, or atoms to pair.", "The remaining notes are on the crystal's structure and ground state.", "Without a U, r²SCAN+rVV10 can turn an insulating oxide or halide with moments into a metal.", "r²SCAN+rVV10 can give a metal moments that are too large, or that the real one lacks, and can choose the wrong order."], "structure": {"cell": {"a": 7.085, "c": 8.687}, "sites": [["Rb", "1a", 0, 0, 0], ["Rb", "2d", "1/3", "2/3", 0.3297], ["Ag", "2d", "1/3", "2/3", 0.8298], ["Rh", "1b", 0, 0, 0.5], ["Cl", "3e", 0.5, 0, 0], ["Cl", "6i", 0.1576, 0.8424, 0.6565]], "relaxed_in": "r²SCAN+rVV10", "starting_structure": "a calculated one from the Alexandria database"}, "values": {"band_gap_eV": 0.0, "sizes_of_the_largest_moments_within_atomic_spheres_μB": {"Ag": 0.15, "Cl": 0.13}}, "ground_state": {"method": "r²SCAN+rVV10", "program": "dft", "energy_above_hull_meV_per_atom": 19, "band_gap_eV": 0.0, "magnetic_order": "antiferromagnetic"}, "notes_on_the_results": {"notes": ["The remaining notes are on the crystal's structure and ground state.", "The ground state's Fermi level lies about 0.2 eV below a gap of about 1.1 eV, with 2 holes between them for every 30 atoms."]}, "run_times": {"this_property": ["HSE06 single point with band energies (30 atoms, 9 k-points, bands at 8 k-points, spin-polarised): 67 s on 32 vCPUs (AMD EPYC).", "PBEsol+U single point (30 atoms, 4 k-points, spin-polarised): 26 s on 4 vCPUs (Intel Xeon).", "HSE06 single point (30 atoms, 9 k-points, spin-polarised): 2.5 min on 16 vCPUs (Intel Xeon).", "Together these used 78 vCPU-minutes."]}}